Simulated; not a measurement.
{"formula": "BiTeCl", "space_group": "P6_3mc", "property": "refractive index and optical absorption", "method": {"name": "r²SCAN+rVV10 by independent particles, moved to HSE06's gap, without excitons, local fields, phonons or spin–orbit coupling", "program": "dft", "known_error": "In our test on PbTe, whose gap spin–orbit coupling nearly closes, this method falsely made it a solar cell of 28% efficiency."}, "notes": ["Local fields would lower the index and the absorption most for light polarised perpendicular to its layers. In our tests on four layered semiconductors, that index less the one within the layers was 0.2 to 0.6 too high, so a large birefringence may be half the real one, and a small one many times too small or of the wrong sign. If p, d or f levels of Bi and Te form a band edge, spin–orbit coupling mixes them, which can brighten a weak or forbidden transition, though not one that parity forbids, and can shrink the spread between polarisations.", "The onsets share the error of HSE06's gap. In our tests on 56 compounds of Tl, Pb or Bi, HSE06 without spin–orbit coupling missed the measured gap by 0.5 eV on average, and was usually too wide.", "The remaining notes are on the crystal's structure and ground state.", "Without spin–orbit coupling, the gap in r²SCAN+rVV10 of a compound of Pb, Bi or Po can be far wider than the real one, as it is in PbTe and Bi₂Te₃.", "With spin–orbit coupling a gap in r²SCAN+rVV10 is usually too narrow, so it needn't be nearer the real one than the gap without."], "caution": "Some of these results are doubtful; see the notes after them.", "values": {"refractive_index_at_long_wavelengths": 2.99, "electronic_permittivity": 8.93, "refractive_index_at_589_nm": 3.5, "refractive_index_at_589_nm_by_polarisation": {"across c": 3.67, "along c": 3.14}, "birefringence_at_long_wavelengths": 0.316, "birefringence_at_589_nm": 0.526, "abbe_number": null, "onset_of_direct_absorption_at_1_per_μm_eV": 2.13, "onset_above_band_gap_eV": 0.31, "onset_of_direct_absorption_at_10_per_μm_eV": 2.69, "direct_absorption_at_589_nm_per_μm": 0.95, "efficiency_of_an_ideal_solar_cell_0.5_μm_thick_by_direct_absorption_percent": 18.9}, "structure": {"cell": {"a": 4.257, "c": 12.628}, "sites": [["Bi", "2b", "1/3", "2/3", 0], ["Te", "2b", "1/3", "2/3", 0.3619], ["Cl", "2a", 0, 0, 0.1324]], "relaxed_in": "r²SCAN+rVV10", "starting_structure": "a calculated one from the Materials Project"}, "ground_state": {"method": "r²SCAN+rVV10", "program": "dft", "energy_above_hull_meV_per_atom": 0, "magnetic_order": "none"}, "notes_on_the_results": {"notes": ["Spin–orbit coupling takes much of HSE06's gap, so this spectrum, which lacks it, may be far from the real one.", "Every transition is moved up by 0.31 eV, which makes the least direct gap 1.84 eV, as in HSE06. The band gap in HSE06 is 1.81 eV, and without phonons nothing is absorbed between the two.", "The transition across r²SCAN+rVV10's least direct gap, at Γ, is weak: its Kane energy 2|p|²/m is 0.81 eV, as a mean over polarisations (0.00 across c and 2.4 along c). The first transition at that point whose mean Kane energy is 1 eV or more lies 0.55 eV higher.", "Some polarisation reaches 1 per μm at 1.89 eV, and at 2.36 eV all of them do, a spread of 0.47 eV. By axis, it is first reached at 2.36 eV across c and 1.89 eV along c.", "Up to 9 eV, the mean ε₂, smoothed, has peaks of 18 at 3.8 eV and 2.5 at 7.3 eV.", "Light of 589 nm lies above the direct gap, so the index there is the real part of a complex one, which we haven't tested and which can change fast with the wavelength. The mean index rises by 0.5886 from 656 to 486 nm, for an Abbe number of 4.3, which doesn't count, since the crystal absorbs at or near those wavelengths.", "Sunlight (AM1.5G) offers 19.3 mA/cm² above the band gap of 1.81 eV, of which a film 500 nm thick on a mirror, with no reflection at its front, absorbs 13.7. With only the radiative loss of a perfect absorber with that gap, a film's efficiency would be 18.9%.", "Spin–orbit coupling, which is left out, narrows the least direct gap by 1.02 eV, and may move the onsets by as much. The absorption at 589 nm could then be much stronger. A solar cell's efficiency could be far from this one."]}, "run_times": {"this_property": ["HSE06 single point with band energies (6 atoms, 54 k-points, bands at 2 k-points): 18 s on 16 vCPUs (AMD EPYC).", "r²SCAN+rVV10 single point with independent-particle optics, 2 runs (6 atoms, 147 k-points): 16 s (1 k-point for the optics, 13 empty bands) and 1.8 min (35 empty bands) on 4 vCPUs (AMD EPYC).", "Together these used 13 vCPU-minutes."]}}